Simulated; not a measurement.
{"formula": "SrSO4", "space_group": "Pnma", "property": "relaxed structure and ground state", "method": {"name": "PBE", "program": "VASP 6.6.1", "in_general": "The crystal is relaxed with density functional theory in VASP, a plane-wave PAW code, using PBE, a GGA functional, with spin. DFT starts from a learned potential's guess (PET-MAD or PET-OMat) where that lies near the starting structure, and from the starting structure too where the guess goes far. A few collinear magnetic orders are tried wherever a moment survives, and the relaxation keeps the starting symmetry unless such an order lowers it. All this is at 0 K, for perfectly ordered crystals, without zero-point energy, spin–orbit coupling, a Hubbard U or long-range dispersion forces. VASP gives the energies, forces and stresses, and our own optimiser moves the atoms and the cell, with the stress corrected for the finite cutoff."}, "structure": {"cell": {"a": 8.46, "b": 5.461, "c": 6.971}, "sites": [["Sr", "4c", 0.1848, 0.25, 0.1571], ["S", "4c", 0.0608, 0.25, 0.683], ["O", "4c", 0.1914, 0.25, 0.5397], ["O", "4c", 0.4032, 0.25, 0.9078], ["O", "8d", 0.077, 0.0269, 0.8088]], "relaxed_in": "PBE", "starting_structure": "a measured one from the Crystallography Open Database", "before_relaxation": {"space_group": "Pnma", "cell": {"a": 8.355, "b": 5.346, "c": 6.867}, "sites": [["Sr", "4c", 0.1839, 0.25, 0.1582], ["S", "4c", 0.062, 0.25, 0.685], ["O", "4c", 0.1929, 0.25, 0.5418], ["O", "4c", 0.4048, 0.25, 0.9077], ["O", "8d", 0.0778, 0.0256, 0.8107]]}}, "values": {"volume_Å3_per_atom": 13.42, "density_g_per_cm3": 3.79, "formation_energy_eV_per_atom": -2.199, "band_gap_eV": 5.9, "least_direct_gap_eV": 5.97, "magnetic_order": "none"}, "measured": ["Measured at an unlisted temperature: a = 8.355 Å, b = 5.346 Å and c = 6.867 Å (Jacobsen et al., The Canadian Mineralogist 36, 1053, 1998; COD 9004483). The relaxed volume is 5.0% larger. In the measured cell, the relaxed fractional coordinates put every atom within 0.02 Å of its measured place."], "notes_on_the_results": {"notes": ["Relaxed SrSO₄: space group Pnma, 24 atoms in the primitive cell, 13.42 Å³ per atom, 3.79 g/cm³", "Neighbours: Sr has 10 O at 2.54 to 3.04 Å [2 more O at 3.33 Å]. S has 4 O (1 at 1.48, 1 at 1.49 and 2 at 1.51 Å). O1 has 1 S at 1.49 Å and 3 Sr (1 at 2.67 and 2 at 3.04 Å). O2 has 1 S at 1.48 Å and 1 Sr at 2.54 Å. O3 has 1 S at 1.51 Å and 3 Sr (1 at 2.69, 1 at 2.73 and 1 at 2.87 Å).", "Formation energy: −2.199 eV per atom, from fcc Sr (space group Fm-3m), orthorhombic S₈ (space group Fddd) and O₂ molecules.", "Magnetism: no moments survive from a start with parallel spins.", "Band gap (PBE): 5.90 eV, indirect, from a point near k = (0, 0, 0.33) to Γ. The least direct gap is 5.97 eV, at Γ. Here k is in the reciprocal axes of the conventional cell."]}, "run_times": {"this_calculation": ["VASP, PBE single point, 2 runs (24 atoms): 66 s (24 k-points, spin-polarised, light settings) and 88 s (72 k-points) on 32 vCPUs (Intel Xeon).", "The learned potential PET-OMat, finite-difference Hessian to precondition DFT's relaxation (24 atoms): 11 s on 4 vCPUs (AMD EPYC).", "VASP, PBE relaxation (24 atoms, 24 k-points, 4 steps): 2.0 min on 32 vCPUs (Intel Xeon).", "VASP, PBE single point with band energies (24 atoms, 36 k-points, bands at 94 k-points): 5.9 min on 32 vCPUs (AMD EPYC).", "Together these used 5.6 vCPU-hours."]}}